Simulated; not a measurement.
{"formula": "Zr3Ni2Rh2As4", "space_group": "Pm", "property": "electric field gradients and quadrupole couplings", "method": {"name": "r²SCAN", "program": "our DFT code", "known_error": "In our tests on 74 crystals, 83 quadrupole couplings of various elements lay typically 10% from the measured ones, and within 25% four times in five, though small ones can be far off."}, "notes": ["The gradients are for atoms at rest. Vzz is the tensor's principal value of largest size. A coupling is the size of eQVzz/h, for the isotope's tabulated quadrupole moment Q (Stone, IAEA, INDC(NDS)-0833, 2021). A site's number counts its element's sites in the structure's order."], "caution": "Some of these results are doubtful; see the notes after them.", "values": {"sites": {"Zr1": {"Vzz_1e21_V_per_m2": -3.93, "asymmetry": 0.01, "isotope": "91Zr", "quadrupole_coupling_size_MHz": 16.7, "highest_NQR_line_MHz": 5.01}, "Zr2": {"Vzz_1e21_V_per_m2": -1.65, "asymmetry": 0.54, "isotope": "91Zr", "quadrupole_coupling_size_MHz": 7.01, "highest_NQR_line_MHz": 2.0}, "Zr3": {"Vzz_1e21_V_per_m2": -5.53, "asymmetry": 0.8, "isotope": "91Zr", "quadrupole_coupling_size_MHz": 23.6, "highest_NQR_line_MHz": 6.44}, "Ni1": {"Vzz_1e21_V_per_m2": -1.46, "asymmetry": 0.6, "isotope": "61Ni", "quadrupole_coupling_size_MHz": 5.72, "highest_NQR_line_MHz": 3.03}, "Ni2": {"Vzz_1e21_V_per_m2": 1.9, "asymmetry": 0.04, "isotope": "61Ni", "quadrupole_coupling_size_MHz": 7.42, "highest_NQR_line_MHz": 3.71}, "Rh1": {"Vzz_1e21_V_per_m2": 3.39, "asymmetry": 0.79}, "Rh2": {"Vzz_1e21_V_per_m2": 2.37, "asymmetry": 0.62}, "As1": {"Vzz_1e21_V_per_m2": 3.5, "asymmetry": 0.5, "Vzz_axis": "at 63° to its shortest bond (to Ni)", "isotope": "75As", "quadrupole_coupling_size_MHz": 26.3, "highest_NQR_line_MHz": 13.7}, "As2": {"Vzz_1e21_V_per_m2": -11.8, "asymmetry": 0.64, "Vzz_axis": "towards a neighbouring Zr", "isotope": "75As", "quadrupole_coupling_size_MHz": 88.4, "highest_NQR_line_MHz": 47.1}, "As3": {"Vzz_1e21_V_per_m2": 9.24, "asymmetry": 0.1, "Vzz_axis": "towards a neighbouring Rh", "isotope": "75As", "quadrupole_coupling_size_MHz": 69.5, "highest_NQR_line_MHz": 34.8}, "As4": {"Vzz_1e21_V_per_m2": -3.23, "asymmetry": 0.84, "Vzz_axis": "at 70° to its shortest bond (to Ni)", "isotope": "75As", "quadrupole_coupling_size_MHz": 24.3, "highest_NQR_line_MHz": 13.5}}}, "structure": {"cell": {"a": 6.523, "b": 3.875, "c": 7.322, "beta": 90.87}, "sites": [["Zr", "1a", 0, 0, 0], ["Zr", "1a", 0.4797, 0, 0.8509], ["Zr", "1b", 0.541, 0.5, 0.4804], ["Ni", "1a", 0.3896, 0, 0.2242], ["Ni", "1b", 0.6572, 0.5, 0.1086], ["Rh", "1a", 0.8601, 0, 0.6103], ["Rh", "1b", 0.1815, 0.5, 0.7355], ["As", "1a", 0.2327, 0, 0.5223], ["As", "1a", 0.7554, 0, 0.2841], ["As", "1b", 0.28, 0.5, 0.075], ["As", "1b", 0.7807, 0.5, 0.8005]], "relaxed_in": "r²SCAN", "starting_structure": "a calculated one from the Open Quantum Materials Database"}, "ground_state": {"method": "r²SCAN", "program": "our DFT code", "energy_above_hull_meV_per_atom": 76, "magnetic_order": "none"}, "notes_on_the_results": {"notes": ["By Löwdin's projections, As1's p orbital along the axis of Vzz holds 1.22 electrons, and the two across it 1.26 each on average; As2's p orbital along the axis of Vzz holds 1.34 electrons, and the two across it 1.25 each on average; As3's p orbital along the axis of Vzz holds 1.22 electrons, and the two across it 1.32 each on average. These counts move charge from anions to cations, so they compare only between sites with like neighbours, and to about 0.03 electron. In our tests an imbalance of under 0.2 electron followed the gradient poorly.", "The gradient at Ni1 and Ni2 is less sure than the known error says. In our repeats of gradients over 0.3 × 10²¹ V/m² that passed our other checks, our DFT code's and VASP's sizes differed by over a quarter at 17 of 48 sites of Ni and 12 of 44 of Ir, against 4% of all others.", "At Zr1, Zr2, Zr3, Ni1, Ni2, Rh1 and Rh2, a coarser mesh of k-points may change the gradient by up to a quarter, or by 0.04 × 10²¹ V/m² where it is small.", "Where the asymmetry is near 1, Vzz's sign and axis say little."]}, "run_times": {"this_property": ["Our DFT code, r²SCAN single point with electric field gradients, 2 runs (11 atoms): 18 s (480 k-points) and 51 s (960 k-points) on 16 vCPUs (AMD EPYC).", "Our DFT code, r²SCAN single point (11 atoms, 480 k-points): 26 s on 16 vCPUs (AMD EPYC).", "Together these used 25 vCPU-minutes."]}}